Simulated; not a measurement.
{"formula": "Mg3VBr8", "space_group": "R-3m", "property": "altermagnetism and spin splitting", "method": {"name": "r²SCAN+U+rVV10 (U = 1 eV on V)", "program": "dft", "known_error": "Its classing of a given order agreed with a second analysis for all 137 antiferromagnets in our tests, so it is as sure as the calculated order and structure."}, "notes": ["These values belong to the calculated collinear order, which may well not be the real one, and another order would have others.", "The remaining notes are on the crystal's structure and ground state.", "In our tests on five chlorides and bromides, the gap in r²SCAN with a U was up to 1.5 eV too narrow.", "r²SCAN+U+rVV10 can choose the wrong magnetic order, or give one to a crystal that really has none."], "values": {"is_altermagnet": false, "largest_spin_moment_within_a_sphere_μB": 2.59}, "structure": {"cell": {"a": 7.638, "c": 18.792}, "sites": [["Mg", "9d", 0.5, 0, 0.5], ["V", "3b", 0, 0, 0.5], ["Br", "6c", 0, 0, 0.2465], ["Br", "18h", 0.1658, 0.8342, 0.5796]], "relaxed_in": "r²SCAN+U+rVV10 (U = 1 eV on V)", "starting_structure": "a calculated one from the Alexandria database"}, "ground_state": {"method": "r²SCAN+U+rVV10", "program": "dft", "energy_above_hull_meV_per_atom": 0, "magnetic_order": "antiferromagnetic"}, "notes_on_the_results": {"notes": ["In the calculated order, spins are opposed in 2/3 of the V–V pairs at 7.64 Å and in 2/3 at 7.66 Å. The real crystal's pattern can be another.", "It isn't an altermagnet, since a translation takes one spin's atoms to the other's, which makes the two spins' bands the same at every k-point. None of the orders that were searched is one.", "The remaining notes are on the crystal's structure and ground state.", "The spins lie 7.6 Å or more apart and hardly couple, so they would be paramagnetic at all but the lowest temperatures."]}}